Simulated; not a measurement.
{"formula": "Rb2MnNp2S6", "space_group": "C2/m", "property": "Bader charges", "method": {"name": "r²SCAN+rVV10, with Bader's analysis of the density", "program": "our DFT code", "known_error": "In our tests on over 100 crystals, our DFT code's and VASP's mean charges of an element differed by 0.01 e in the median, and by about 0.3 e at most, in perchlorates, where our DFT code's match a calculation with all the electrons."}, "notes": ["A Bader charge is not an oxidation state: in a salt it's usually smaller, and in an alloy it also counts how the atoms share the space.", "Our own script averages the atoms' charges, and gives any maximum of the density on a bond between two like atoms of a non-metal or metalloid to those atoms.", "The values leave out spin–orbit coupling.", "The remaining notes are on the crystal's structure and ground state.", "A partly filled 5f shell has several states in r²SCAN, and a calculation can end in one that is up to 0.1 eV per atom above the lowest, with another gap and another ranking of the magnetic orders.", "The ground state's moments on neptunium are the spins alone, without the orbital moments that spin–orbit coupling brings. The real moments on neptunium, and their order, may be quite different, or they may vanish.", "r²SCAN puts the filled 5f levels of neptunium too high and the empty ones too low, so the real gap may be much wider than r²SCAN's.", "With spin–orbit coupling a gap in r²SCAN+rVV10 is usually too narrow, so it needn't be nearer the real one than the gap without.", "r²SCAN+rVV10 can choose the wrong magnetic order, or give one to a crystal that really has none."], "structure": {"cell": {"a": 6.809, "b": 11.775, "c": 8.071, "beta": 105.98}, "sites": [["Rb", "4g", 0, 0.1642, 0], ["Mn", "2c", 0, 0, 0.5], ["Np", "4h", 0, 0.3337, 0.5], ["S", "4i", 0.2644, 0, 0.316], ["S", "8j", 0.2265, 0.1656, 0.6867]], "relaxed_in": "r²SCAN+rVV10", "starting_structure": "a calculated one from the Alexandria database"}, "values": {"mean_charges_e": {"Rb": 0.82, "Mn": 1.29, "Np": 2.05, "S": -1.17}, "mean_basin_volumes_Å3": {"Rb": 28.3, "Mn": 12.4, "Np": 19.0, "S": 31.8}}, "ground_state": {"method": "r²SCAN+rVV10", "program": "our DFT code", "energy_above_hull_meV_per_atom": 34, "magnetic_order": "antiferromagnetic"}, "notes_on_the_results": {"notes": ["The basins leave out 4% of the cell, where the density is under 0.001 electrons per bohr³."]}, "run_times": {"this_property": ["Our DFT code, r²SCAN+rVV10 single point with Bader charges (22 atoms, 72 k-points, spin-polarised): 16 min on 16 vCPUs (Intel Xeon)."]}}